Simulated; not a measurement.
{"formula": "TaRh6Ga5", "space_group": "Cmmm", "property": "Bader charges", "method": {"name": "r²SCAN, with Bader's analysis of the density", "program": "our DFT code", "known_error": "In our tests on over 100 crystals, our DFT code's and VASP's mean charges of an element differed by 0.01 e in the median, and by about 0.3 e at most, in perchlorates, where our DFT code's match a calculation with all the electrons."}, "notes": ["Sites are numbered by element in the order of the structure's list, and are given only where an element's atoms differ by 0.05 e or more.", "A Bader charge is not an oxidation state: in a salt it's usually smaller, and in an alloy it also counts how the atoms share the space.", "Our own script averages the atoms' charges, and gives any maximum of the density on a bond between two like atoms of a non-metal or metalloid to those atoms.", "Electrons between the atoms, as in an electride, count as an atom's unless the density has a maximum there.", "The values leave out spin–orbit coupling."], "values": {"mean_charges_e": {"Ta": 1.56, "Rh": -0.74, "Ga": 0.58}, "charges_of_unlike_sites_e": {"Rh1": -0.79, "Rh2": -0.72, "Ga1": 0.6, "Ga2": 0.54, "Ga3": 0.6}, "mean_basin_volumes_Å3": {"Ta": 12.2, "Rh": 16.5, "Ga": 11.3}}, "structure": {"cell": {"a": 4.139, "b": 12.313, "c": 6.591}, "sites": [["Ta", "2a", 0, 0, 0], ["Rh", "4l", 0, 0.5, 0.2552], ["Rh", "8n", 0, 0.1679, 0.2516], ["Ga", "2d", 0, 0, 0.5], ["Ga", "4i", 0, 0.3332, 0], ["Ga", "4j", 0, 0.3357, 0.5]], "relaxed_in": "r²SCAN", "starting_structure": "a calculated one from the Alexandria database"}, "ground_state": {"method": "r²SCAN", "program": "our DFT code", "energy_above_hull_meV_per_atom": 24, "magnetic_order": "none"}, "run_times": {"this_property": ["Our DFT code, r²SCAN single point with Bader charges (12 atoms, 480 k-points): 60 s on 4 vCPUs (AMD EPYC)."]}}